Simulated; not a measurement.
{"formula": "CaPdPt2B", "space_group": "P4/mmm", "property": "Bader charges", "method": {"name": "r²SCAN, with Bader's analysis of the density", "program": "our DFT code", "known_error": "In our tests on over 100 crystals, our DFT code's and VASP's mean charges of an element differed by 0.01 e in the median, and by about 0.3 e at most, in perchlorates, where our DFT code's match a calculation with all the electrons."}, "notes": ["A Bader charge is not an oxidation state: in a salt it's usually smaller, and in an alloy it also counts how the atoms share the space.", "Our own script averages the atoms' charges, and gives any maximum of the density on a bond between two like atoms of a non-metal or metalloid to those atoms.", "Electrons between the atoms, as in an electride, count as an atom's unless the density has a maximum there.", "The values leave out spin–orbit coupling."], "structure": {"cell": {"a": 4.196, "c": 4.455}, "sites": [["Ca", "1a", 0, 0, 0], ["Pd", "1c", 0.5, 0.5, 0], ["Pt", "2e", 0, 0.5, 0.5], ["B", "1d", 0.5, 0.5, 0.5]], "relaxed_in": "r²SCAN", "starting_structure": "a calculated one from the Alexandria database"}, "values": {"mean_charges_e": {"Ca": 1.42, "Pd": -0.28, "Pt": -0.65, "B": 0.15}, "mean_basin_volumes_Å3": {"Ca": 11.9, "Pd": 18.4, "Pt": 20.9, "B": 6.3}}, "ground_state": {"method": "r²SCAN", "program": "our DFT code", "energy_above_hull_meV_per_atom": 88, "magnetic_order": "none"}, "run_times": {"this_property": ["Our DFT code, r²SCAN single point with Bader charges (5 atoms, 1,134 k-points): 15 s on 4 vCPUs (Intel Xeon)."]}}